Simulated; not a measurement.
{"formula": "Ag3HfF7", "space_group": "Cm", "property": "surface energy and band edges", "of": {"face": "(1 1 -1)", "terminations": ["half a plane of F, with F at 0.51 Å and Ag at 0.84 Å beneath it as cut", "half a plane of F, with Ag at 0.93 Å beneath it as cut"]}, "method": {"name": "r²SCAN on a slab", "program": "dft"}, "notes": ["The cut leaves half of one plane on each side, and a face that ends in a whole plane can have very different values.", "The cut breaks 16.1 Ag–F (2.43 to 2.56 Å) and 1.5 Hf–F (2.08 Å) bonds per nm², besides 2.9 Ag–F (2.84 Å) contacts, for the two new faces together.", "The slab's two sides differ, so its energy and stress are their means, and any pair of numbers is in the order of the terminations.", "The slab is bare and stoichiometric. A learned potential (PET-OMat) chose its cut.", "The values leave out spin–orbit coupling.", "The remaining notes are on the crystal's structure and ground state.", "r²SCAN puts Cu's and Ag's filled d levels too high, so such a compound's gap is typically 1 to 2 eV too narrow, and can close."], "caution": "Some of these results are doubtful; see the notes after them.", "values": {"mean_surface_energy_J_per_m2": null, "ionisation_energy_eV": null, "electron_affinity_eV": null}, "structure": {"cell": {"a": 7.723, "b": 7.587, "c": 6.26, "beta": 119.99}, "sites": [["Ag", "2a", 0, 0, 0], ["Ag", "4b", 0.0086, 0.2142, 0.6043], ["Hf", "2a", 0.5547, 0, 0.1056], ["F", "2a", 0.3402, 0, 0.2049], ["F", "2a", 0.6288, 0, 0.8291], ["F", "2a", 0.8664, 0, 0.2779], ["F", "4b", 0.1432, 0.2883, 0.3343], ["F", "4b", 0.364, 0.1878, 0.8619]], "relaxed_in": "r²SCAN", "starting_structure": "a calculated one from the Alexandria database", "slab": {"atoms": 110, "thickness_A": 23.3, "surface_cell": {"a": 6.66, "b": 10.74, "gamma": 107.3}}}, "ground_state": {"method": "r²SCAN", "program": "dft", "energy_above_hull_meV_per_atom": 14, "magnetic_order": "none"}, "notes_on_the_results": {"notes": ["As cut, the slab has an electric field inside, from a polar cut or from charge that passes between its sides, and it wasn't relaxed. Another termination of this face needn't have one. Such a field tilts a slab's levels, and makes its energy depend on its thickness. So its figures are unreliable, and none is given as a value."], "on_the_method": {"known_error": "None applies, since it gives no value."}}, "run_times": {"this_property": ["The learned potential PET-OMat, first guess at the structure, which DFT may not use (11 atoms): 9 s on 4 vCPUs (AMD EPYC).", "The learned potential PET-OMat, screening and relaxations of candidate slabs, 6 runs (at most 128 atoms): from 56 s (1 face) to 8.3 min (14 faces) on 16 vCPUs, summing to 19 min.", "r²SCAN single point, 25 runs: from 17 s (22 atoms, 60 k-points) to 26 min (110 atoms, 54 k-points, cell with vacuum) on 16 vCPUs, summing to 2.1 h.", "r²SCAN single point, 8 runs: from 14 s (11 atoms, 80 k-points) to 58 s (33 atoms, 12 k-points, cell with vacuum) on 4 vCPUs (Intel Xeon), summing to 3.4 min.", "r²SCAN relaxation in a fixed cell, 2 runs (9 k-points, cell with vacuum, 7 steps): 33 s (33 atoms) and 47 s (55 atoms) on 16 vCPUs (Intel Xeon).", "r²SCAN single point with band energies (55 atoms, 12 k-points, bands at 20 k-points, cell with vacuum): 2.2 min on 16 vCPUs (Intel Xeon).", "r²SCAN single point with band energies, 2 runs (11 atoms, bands at 1 k-point): 10 s (45 k-points) and 11 s (60 k-points) on 4 vCPUs (Intel Xeon).", "HSE06 single point with band energies (11 atoms, 60 k-points, bands at 3 k-points): 27 s on 16 vCPUs (Intel Xeon).", "HSE06 single point (33 atoms, 4 k-points, cell with vacuum): 26 s on 16 vCPUs (Intel Xeon).", "Together these used 39 vCPU-hours.", "These runs were for 11 cuts of its faces together."]}}